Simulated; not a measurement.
{"formula": "Ni3Al", "space_group": "Pm-3m", "property": "sound speeds, the Debye temperature, and rough estimates of the thermal conductivity", "method": {"name": "Christoffel's equation for sound, starting from the crystal as relaxed in PBE", "program": "dft", "run_in": "PBE", "by_quantity": ["Debye temperature, longitudinal speed of sound, transverse speed of sound: PBE, from the elastic constants"], "in_general": "The elastic constants, from strained cells in the ground state's own method, give the speeds and the Debye temperature. Cahill's model gives the conductivity of a glass, and Slack's formula a rough one for the crystal, with no scattering calculated and the anharmonicity guessed from Poisson's ratio. In our test on 51 measured crystals, with r²SCAN's elastic constants, Slack's was typically off by a factor of 2.6, either way. The ground state's own program gives the stresses. Our own scripts fit the elastic constants to them, and apply the published formulas."}, "structure": {"cell": {"a": 3.567}, "sites": [["Ni", "3c", 0, 0.5, 0.5], ["Al", "1a", 0, 0, 0]], "relaxed_in": "PBE", "starting_structure": "a calculated one from the Materials Project"}, "values": {"longitudinal_sound_speed_of_a_polycrystal_in_km/s": 6.35, "shear_sound_speed_of_a_polycrystal_in_km/s": 3.44, "Debye_mean_of_the_sound_speeds_in_km/s": 3.77, "highest_sound_speed_in_any_direction_in_km/s": 6.94, "lowest_sound_speed_in_any_direction_in_km/s": 2.54, "acoustic_impedance_of_a_polycrystal_in_MRayl": 47.2, "Debye_temperature_from_the_elastic_constants_in_K": 499, "least_lattice_thermal_conductivity_at_300_K_by_Cahill's_model_in_W/(m_K)": 1.21, "lattice_thermal_conductivity_at_300_K_by_Slack's_formula_in_W/(m_K)": null}, "notes_on_the_results": {"notes": ["Sound, from the elastic constants by the DFT code's PBE: in a polycrystal 6.35 km/s lengthwise and 3.44 in shear, from a bulk modulus of 182 GPa, a shear modulus of 87.8 GPa and a density of 7.43 g/cm³. Its acoustic impedance is 47.2 MRayl.", "The three waves' speeds in km/s are 5.76, 4.21 and 4.21 along a. Over all directions they range from 2.54 to 6.94.", "Debye temperature: 499 K, from a mean speed of 3.77 km/s, which is over the single crystal's directions and weights the slowest waves most.", "Cahill's model gives 1.21 W/(m K) at 300 K for the conductivity that its lattice would have as a glass, which is roughly the least that it could have.", "In PBE it is a metal, whose electrons carry and scatter heat, so Slack's estimate is left out."]}, "run_times": {"this_calculation": ["PBE relaxation in a fixed cell for the elastic constants, 3 runs (4 atoms, 21×21×21 k-mesh, spin-polarised, 1 step): 4 to 39 s each on 16 vCPUs, summing to 80 s."]}}